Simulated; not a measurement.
{"formula": "Mg8Pd2In3", "space_group": "Cmmm", "property": "plasma frequency and Fermi velocity", "method": {"name": "r²SCAN", "program": "The DFT code and BoltzTraP2 26.3.1", "known_error": "In our tests on 28 metals, its plasma frequencies missed the measured ones by 13% in the median and were mostly too high, most of all in the magnets Fe and FeSn, at 1.7 and 2.6 times the measured."}, "notes": ["BoltzTraP2 interpolated the bands from 2072 irreducible k-points. The sums over the Fermi surface are at 300 K, without spin–orbit coupling. The plasma frequency is Drude's, unscreened. All electrons are taken to have one mean free path λ, which isn't calculated. Correlations that make electrons heavier are left out."], "structure": {"cell": {"a": 8.528, "b": 14.157, "c": 4.74}, "sites": [["Mg", "4i", 0, 0.1786, 0], ["Mg", "4i", 0, 0.3781, 0], ["Mg", "8q", 0.2166, 0.1405, 0.5], ["Pd", "4j", 0, 0.2811, 0.5], ["In", "2c", 0.5, 0, 0.5], ["In", "4g", 0.1893, 0, 0]], "relaxed_in": "r²SCAN", "starting_structure": "a calculated one from the Alexandria database"}, "values": {"plasma_frequency_eV": 5.12, "rms_fermi_velocity_1e5_m_per_s": 8.09, "resistivity_times_mean_free_path_1e-16_ohm_m2": 16.1, "lowest_plasma_frequency_eV": 3.85, "highest_plasma_frequency_eV": 5.71, "resistivity_times_mean_free_path_along_best_axis_1e-16_ohm_m2": 13.4, "resistivity_times_mean_free_path_along_worst_axis_1e-16_ohm_m2": 26.9}, "ground_state": {"method": "r²SCAN", "program": "dft", "energy_above_hull_meV_per_atom": 71, "magnetic_order": "none"}, "notes_on_the_results": {"notes": ["The plasma frequency is 5.71 eV along a, 5.58 along c and 3.85 along b, with a root mean square of 5.12. On their own k-mesh, these sums have 0.34 states per eV and atom at the Fermi level.", "The resistivity times λ is 13.4 × 10⁻¹⁶ Ω m² along a, 13.5 along c and 26.9 along b, with a harmonic mean of 16.1."]}, "run_times": {"this_property": ["r²SCAN single point with band energies, 10 runs (13 atoms, 144 k-points): from 6 s (bands at 60 k-points) to 36 s (bands at 320 k-points) on 16 vCPUs, summing to 3.7 min.", "BoltzTraP2, band interpolation and Boltzmann transport, 5 runs (13 atoms): from 8 s (7 bands, 60 irreducible k-points) to 38 s (8 bands, 2,072 irreducible k-points) on 4 vCPUs (AMD EPYC), summing to 75 s.", "Together these used 65 vCPU-minutes."]}}